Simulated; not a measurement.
{"formula": "BaTi6O13", "space_group": "P-1", "property": "orbital make-up of the electronic states", "method": {"name": "r²SCAN, with Löwdin's projections of the states", "program": "our DFT code", "known_error": "In our tests on 61 crystals, our DFT code and VASP agreed within 0.05 eV on a centre and 1 point on a share nine times in ten, but another choice of orbitals often changes a share by 10 to 60% of itself, and typically moves a centre by 0.1 eV, or by 0.3 for an early metal's d and 0.7 for a metal's p."}, "notes": ["Our DFT code projects the states on free atoms' orbitals, made orthogonal by Löwdin's method, and our own script averages over energy, so counts and shares are approximate.", "A shell's centre is the mean energy of the middle 80% of its filled states, over all its element's atoms, and its marks are the means around their 10% and 90% points. Its count includes its share of the bonds, so a formally empty shell has one too.", "What a shell has below the lowest energy that is counted, as in the 2s bands of N, O and F, is left out, so its count can be short.", "Energies are from the valence-band top, and states are counted down to −12 eV, or −17 for Ba 5p. A shell may have gaps between its marks, so its centre is a mean and needn't be a level. Weight in a distant band can pull a mark far out, and the centre too.", "The shares of the highest filled and the lowest empty state are means over any states that are degenerate with them. Those within 0.3 eV can differ, since a flatter band nearby can outweigh that state.", "The rest of the states lies in shells that aren't named, such as most elements' outer s, or in no orbital, as between the atoms. Most metals' empty p shells aren't projected on, so their neighbours' counts and shares take in part of that weight.", "The empty d shell of Ba is projected on for the shares, and not for the counts.", "The d shell of Ba is wide enough to take in part of the neighbours' states, so its weight in the filled states can be too high.", "These states are calculated without spin–orbit coupling, which would split Ba 5p.", "The remaining notes are on the crystal's structure and ground state.", "In a wide-gap oxide of Ti, V, Nb, Ta, Mo or W, the gap in r²SCAN is typically 0 to 15% below the measured edge of absorption, by our tests."], "structure": {"cell": {"a": 7.481, "b": 7.538, "c": 9.893, "alpha": 72.44, "beta": 74.54, "gamma": 60.99}, "sites": [["Ba", "2i", 0.1756, 0.0313, 0.1307], ["Ti", "2i", 0.092, 0.1554, 0.503], ["Ti", "2i", 0.1812, 0.3716, 0.7517], ["Ti", "2i", 0.255, 0.5079, 0.2793], ["Ti", "2i", 0.2907, 0.5411, 0.981], ["Ti", "2i", 0.3691, 0.7247, 0.5029], ["Ti", "2i", 0.4218, 0.9165, 0.7682], ["O", "2i", 0.0472, 0.4147, 0.3743], ["O", "2i", 0.0628, 0.6754, 0.1405], ["O", "2i", 0.1017, 0.8739, 0.5995], ["O", "2i", 0.1301, 0.5421, 0.8721], ["O", "2i", 0.1909, 0.7116, 0.3767], ["O", "2i", 0.2236, 0.1513, 0.6397], ["O", "2i", 0.2406, 0.8288, 0.8905], ["O", "2i", 0.3317, 0.9899, 0.3875], ["O", "2i", 0.3442, 0.2924, 0.1395], ["O", "2i", 0.3734, 0.1309, 0.853], ["O", "2i", 0.3817, 0.4457, 0.6092], ["O", "2i", 0.4446, 0.5827, 0.117], ["O", "2i", 0.4827, 0.2763, 0.3665]], "relaxed_in": "r²SCAN", "starting_structure": "a measured one from the Crystallography Open Database"}, "values": {"filled_shells": {"Ba 5p": {"electrons_per_atom": 5.9, "centre_eV": -10.1, "lower_mark_eV": -10.2, "upper_mark_eV": -9.4}, "Ti 3d": {"electrons_per_atom": 1.9, "centre_eV": -3.04, "lower_mark_eV": -4.3, "upper_mark_eV": -1.1}, "O 2p": {"electrons_per_atom": 4.9, "centre_eV": -2.18, "lower_mark_eV": -4.1, "upper_mark_eV": -0.5}}, "shares_within_0.3_eV_of_the_valence_band_top_percent": {"O 2p": 94, "Ti 3d": 4, "Ba 5d": 1, "the rest": 2}, "shares_within_0.3_eV_of_the_conduction_band_bottom_percent": {"Ti 3d": 89, "O 2p": 8, "the rest": 2}, "shares_of_the_highest_filled_state_percent": {"O 2p": 96, "Ti 3d": 2, "Ba 5d": 1, "the rest": 1}, "shares_of_the_lowest_empty_state_percent": {"Ti 3d": 93, "O 2p": 5, "the rest": 1}}, "ground_state": {"method": "r²SCAN", "program": "our DFT code", "energy_above_hull_meV_per_atom": 1, "magnetic_order": "none"}, "notes_on_the_results": {"notes": ["The highest energy at which Ba 5p holds most of the states is −10.00 eV, and the next band begins 5.30 eV above that."]}, "run_times": {"this_property": ["Our DFT code, r²SCAN single point with density of states, 2 runs (40 atoms, 48 k-points, 486-point k-mesh for the density of states): 2.5 to 3.8 min each on 16 vCPUs (AMD EPYC).", "Of these, the runs added for the analysis of the shells used 39 vCPU-minutes.", "Of these, the runs added for the analysis of the band edges used 60 vCPU-minutes."]}}